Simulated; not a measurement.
{"formula": "C6H2KN3O7", "space_group": "P2_1/m", "property": "Seebeck coefficient against doping and temperature", "of": {"carriers": "electrons"}, "method": {"name": "Boltzmann equation at a constant relaxation time, on r²SCAN's bands with spin–orbit coupling and without rVV10", "program": "The DFT code and BoltzTraP2 26.3.1", "known_error": "In our only tests with gaps over 1 eV in r²SCAN, on three oxides and TiCoSb, whose gaps reach 2.2 eV, it fell short of all 14 measured coefficients, typically by a third. Our checks add no k-points between the lines that a note describes, so a value can occasionally be off by several times what they show, above all where many bands cross near an edge, as in a supercell."}, "notes": ["Each mass is that of one parabolic band with as many electrons and the same conductivity or Seebeck coefficient.", "The values without an axis are for grains of all orientations side by side. In so low a symmetry the axes are the conductivity's principal ones, which are found anew at each doping and temperature.", "While one sign of carrier conducts, the coefficient depends on how the relaxation time changes with energy, and not on its length. The second set of values has scattering in proportion to the density of states, which in doped crystals missed measurements by more, nearly always falling short, and sometimes had the wrong sign.", "Doping only moves the Fermi level in the static crystal's bands, which is crude at 10²¹ per cm³. Phonon drag and polarons are left out, and whether the crystal can be so doped or so heated isn't calculated.", "The remaining notes are on the crystal's structure and ground state.", "The gap in r²SCAN+rVV10 is typically 20 to 30% too narrow, by our tests."], "caution": "Some of these results are doubtful; see the notes after them.", "structure": {"cell": {"a": 4.271, "b": 10.503, "c": 9.555, "beta": 100.42}, "sites": [["K", "2e", 0.0406, 0.25, 0.3589], ["C", "2e", 0.2482, 0.25, 0.9032], ["C", "2e", 0.5651, 0.25, 0.6635], ["C", "4f", 0.3314, 0.1342, 0.8488], ["C", "4f", 0.4911, 0.1342, 0.7365], ["O", "2e", 0.661, 0.25, 0.5491], ["O", "4f", 0.0049, 0.1468, 0.0662], ["O", "4f", 0.2099, 0.5073, 0.3854], ["O", "4f", 0.4549, 0.5841, 0.7266], ["N", "2e", 0.0769, 0.25, 0.0187], ["N", "4f", 0.4177, 0.512, 0.3117], ["H", "4f", 0.2728, 0.0452, 0.895]], "relaxed_in": "r²SCAN+rVV10", "starting_structure": "a measured one from the Crystallography Open Database"}, "values": {"net_doping_per_cm3": [1e+18, 1e+19, 1e+20, 1e+21], "seebeck_coefficient_microvolt_per_K": {"300 K": [-742, -543, -345, -153], "600 K": [-790, -592, -393, -193], "900 K": [-809, -611, -412, -211]}, "seebeck_coefficient_with_scattering_by_density_of_states_microvolt_per_K": {"300 K": [-707, -509, -312, -127], "600 K": [-788, -590, -392, -199], "900 K": [-822, -624, -426, -229]}, "seebeck_coefficient_by_axis_microvolt_per_K": {"best conducting": {"300 K": [null, null, null, null], "600 K": [null, null, null, null], "900 K": [null, null, null, null]}, "second": {"300 K": [-722, -523, -325, -134], "600 K": [-780, -581, -383, -187], "900 K": [-802, -604, -405, -204]}, "third": {"300 K": [-759, -561, -364, -171], "600 K": [-787, -589, -390, -182], "900 K": [-798, -599, -400, -197]}}, "conductivity_over_relaxation_time_1e18_per_ohm_m_s": {"300 K": [0.0044, 0.044, 0.44, 4.0], "600 K": [0.0032, 0.032, 0.32, 3.0], "900 K": [0.0025, 0.025, 0.25, 2.4]}, "conductivity_over_relaxation_time_by_axis_1e18_per_ohm_m_s": {"best conducting": {"300 K": [null, null, null, null], "600 K": [null, null, null, null], "900 K": [null, null, null, null]}, "second": {"300 K": [0.0049, 0.049, 0.48, 4.0], "600 K": [0.0031, 0.031, 0.31, 2.8], "900 K": [0.0024, 0.024, 0.23, 2.2]}, "third": {"300 K": [0.0025, 0.025, 0.25, 2.4], "600 K": [0.002, 0.02, 0.2, 1.8], "900 K": [0.0015, 0.015, 0.15, 1.4]}}, "undoped_seebeck_coefficient_microvolt_per_K": {"900 K": 466}, "undoped_seebeck_coefficient_with_scattering_by_density_of_states_microvolt_per_K": {"900 K": 796}, "undoped_seebeck_coefficient_by_axis_microvolt_per_K": {"best conducting": {"900 K": 921}, "second": {"900 K": null}, "third": {"900 K": -806}}, "undoped_conductivity_over_relaxation_time_1e18_per_ohm_m_s": {"900 K": 4.6e-05}, "undoped_conductivity_over_relaxation_time_by_axis_1e18_per_ohm_m_s": {"best conducting": {"900 K": 9.2e-05}, "second": {"900 K": null}, "third": {"900 K": 1.3e-05}}, "undoped_carriers_of_each_sign_per_cm3": {"900 K": 5400000000000000.0}, "fermi_level_above_the_conduction_band_bottom_eV": {"300 K": [-0.17, -0.11, -0.05, 0.02], "600 K": [-0.38, -0.27, -0.15, -0.02], "900 K": [-0.61, -0.44, -0.26, -0.07]}, "conductivity_mass_in_electron_masses": {"300 K": [6.4, 6.4, 6.4, 7.1], "600 K": [8.7, 8.7, 8.8, 9.5], "900 K": [11, 11, 11, 12]}, "seebeck_mass_in_electron_masses": {"300 K": [6.8, 6.8, 6.8, 6.3], "600 K": [5.0, 5.0, 4.9, 4.5], "900 K": [3.9, 3.8, 3.8, 3.5]}, "highest_power_factor_over_relaxation_time_1e10_W_per_m_K2_s": {"300 K": 9.5, "600 K": 11, "900 K": 10}, "doping_at_that_power_factor_per_cm3": {"300 K": 8e+20, "600 K": 1e+21, "900 K": 1e+21}, "seebeck_coefficient_at_that_power_factor_microvolt_per_K": {"300 K": -175, "600 K": -193, "900 K": -211}, "gap_of_these_bands_eV": 1.97}, "ground_state": {"method": "r²SCAN+rVV10", "program": "dft", "energy_above_hull_meV_per_atom": 652, "magnetic_order": "none"}, "notes_on_the_results": {"notes": ["The electrons are so heavy that they may hop rather than move in bands, which the calculation assumes.", "The bands have a gap of 1.97 eV, against a gap of 1.97 eV without spin–orbit coupling.", "Within 0.3 eV of their bottom, the conduction bands have minima at the zone-boundary point k = (0.5, 0, −0.5) (one valley), at the zone-boundary point k = (0.5, 0.5, −0.5) (one valley, 0.02 eV higher) and at the zone-boundary point k = (0, 0, 0.5) (one valley, 0.05 eV higher). Here k is in the reciprocal axes of the conventional cell. Valleys with a barrier of under 15 meV between them count as one. Where two bands cross, the interpolation can make the crossing look like a valley.", "The sums count the calculated bands' states within 1.2 eV of the band edges, with BoltzTraP2's limit on the Fermi function's argument (fd._FD_XMAX) set to 60. For the second set, our script finds the mean squared velocity at each energy in bins of 0.005 meV, on up to eight randomly shifted k-meshes.", "BoltzTraP2 interpolated the bands from 414 k-points that symmetry leaves distinct, and misses further points near the edges by about 1 meV. The crystal's lattice planes lie up to 10.5 Å apart, so each k-point near a band edge was put on a line of 12 across the zone, at right angles to those planes. As a check, the sums were repeated with lines of half as many, and with a Fourier series that is smoother from one line to the next, each time with other random shifts. That changes the given tables of Seebeck coefficients and conductivities by 5% or less, with a coefficient's size taken as at least 86 μV/K and at most 500. Any that it changes by over 5%, or doesn't give, is null, as is an axis's coefficient wherever its conductivity is. So is any mass or power factor that rests on one, or itself changes by over 10%, or whose best doping isn't settled.", "The undoped values hang on the gap, and the coefficient above all on the assumption that electrons and holes have the same relaxation time. At 900 K they hold only for a perfect crystal, since a real one's defects can outnumber so few carriers. At 300 and 600 K so few carriers cross the gap that they aren't given.", "The highest power factor is sought among the dopings of 10¹⁷ to 10²¹ per cm³ that give the coefficient the carriers' own sign, and leave the Fermi level within 0.5 eV of the gap. At 600 and 900 K it is still rising at one of those limits.", "The remaining notes are on the crystal's structure and ground state.", "Its volume ends 7% smaller and its cell's c ends 7% shorter than in the measured structure from which it began."]}, "run_times": {"this_property": ["r²SCAN single point (38 atoms, 24 k-points): 14 s on 4 vCPUs (AMD EPYC).", "r²SCAN single point (38 atoms, 96 k-points): 13 s on 16 vCPUs (AMD EPYC).", "r²SCAN single point with band energies, 3 runs (38 atoms, 24 k-points): from 9 s (bands at 15 k-points) to 20 s (bands at 87 k-points) on 16 vCPUs (AMD EPYC), summing to 41 s.", "r²SCAN+SOC single point with band energies, 3 runs (38 atoms, 24 k-points): from 31 s (bands at 12 k-points) to 2.6 min (bands at 106 k-points) on 16 vCPUs (Intel Xeon), summing to 3.8 min.", "r²SCAN+SOC single point with band energies, 2 runs (38 atoms, 24 k-points, bands at 145 k-points): 1.9 to 2.1 min each on 16 vCPUs (Intel Xeon).", "BoltzTraP2, band interpolation and Boltzmann transport, 3 runs (38 atoms, 12 bands): from 11 s (240 irreducible k-points) to 12 s (414 irreducible k-points) on 4 vCPUs (Intel Xeon), summing to 35 s.", "BoltzTraP2, band interpolation and search for valleys (38 atoms, 12 bands, 130 irreducible k-points): 2 s on 4 vCPUs (AMD EPYC).", "Together these used 2.3 vCPU-hours."]}}